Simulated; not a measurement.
{"formula": "WMo3Te4S4", "space_group": "P-6m2", "property": "relaxed structure and formation energy", "method": {"name": "r²SCAN+rVV10", "program": "our DFT code", "known_error": "On layered crystals in our tests, it missed measured formation enthalpies by 0.08 eV per atom and volumes by 1.9% on average. Its competing phases and elements may have used any of our builds. Put on one zero, their energies agreed within 0.13 meV per atom in nine of ten, but about one magnetic run in fifty ended in another state."}, "notes": ["A learned potential took the relaxation's first steps, and DFT finished it. No distortion of lower symmetry was looked for, except any that an order of spins or orbitals brings, so the crystal may be unstable against one.", "The values with spin–orbit coupling rest on a further run, with no atom moved. All the others leave it out. In our tests on six compounds, our DFT code and VASP differed by 0.01 eV per atom on average in the coupling's effect on the formation energy.", "The hull is built from a list of measured and predicted phases of these elements, in the same method. Most of those were relaxed by a learned potential and then loosely by DFT, which in a few left the potential's cell as it was.", "In our tests the cohesive energies of 22 transition metals missed by 0.4 eV per atom on average, and a compound carries its elements' errors in proportion.", "A label such as Mo1 counts that element's sites, in the structure's order.", "The formation energy is relative to bcc W, bcc Mo, trigonal Te and orthorhombic S₈."], "caution": "Some of these results are doubtful; see the notes after them.", "values": {"formation_energy_eV_per_atom": -0.543, "energy_above_hull_meV_per_atom": 87, "cohesive_energy_eV_per_atom": 4.6, "band_gap_eV": 0.0, "states_at_fermi_level_per_eV_per_atom": 0.1, "unenhanced_sommerfeld_coefficient_mJ_per_K2_per_mol_of_atoms": 0.23, "density_g_per_cm3": 7.14, "volume_Å3_per_atom": 21.51, "magnetic_order": "none", "formation_energy_with_spin_orbit_eV_per_atom": -0.532, "band_gap_with_spin_orbit_eV": 0.0, "states_at_fermi_level_with_spin_orbit_per_eV_per_atom": 0.12, "dimensions_of_bonding": 2, "is_polar": false, "nearest_neighbours_Å": {"Mo–S": 2.45, "W–S": 2.45, "Mo–Te": 2.69}, "neighbours": {"W": "6 S at 2.45 Å and 6 W at 3.34 Å [WS₆ trigonal prism]", "Mo1": "6 S at 2.45 Å and 6 Mo at 3.34 Å [MoS₆ trigonal prism]", "Mo2": "6 Te at 2.69 Å and 6 Mo at 3.34 Å [MoTe₆ trigonal prism]", "Te1 and Te2": "3 Mo at 2.69 Å", "S1": "3 W at 2.45 Å", "S2": "3 Mo at 2.45 Å"}, "lowest_mixture_of_other_formulas": [{"formula": "MoTe2", "space_group": "P6_3/mmc", "share_of_atoms": 0.5, "formation_energy_eV_per_atom": -0.306, "structure_is_from": "the Materials Project"}, {"formula": "MoS2", "space_group": "P6_3/mmc", "share_of_atoms": 0.25, "formation_energy_eV_per_atom": -0.991, "structure_is_from": "the Materials Project"}, {"formula": "WS2", "space_group": "P6_3/mmc", "share_of_atoms": 0.25, "formation_energy_eV_per_atom": -0.916, "structure_is_from": "the Materials Project"}], "energy_above_that_mixture_meV_per_atom": 87}, "structure": {"cell": {"a": 3.338, "c": 26.747}, "sites": [["W", "1a", 0, 0, 0], ["Mo", "1b", 0, 0, 0.5], ["Mo", "2h", "1/3", "2/3", 0.2507], ["Te", "2g", 0, 0, 0.1806], ["Te", "2g", 0, 0, 0.3208], ["S", "2h", "1/3", "2/3", 0.0564], ["S", "2h", "1/3", "2/3", 0.4437]], "relaxed_in": "r²SCAN+rVV10", "before_relaxation": {"source": "a calculated one from the Alexandria database", "space_group": "P-6m2", "cell": {"a": 3.357, "c": 29.115}, "sites": [["W", "1a", 0, 0, 0], ["Mo", "1b", 0, 0, 0.5], ["Mo", "2h", "1/3", "2/3", 0.2509], ["Te", "2g", 0, 0, 0.1858], ["Te", "2g", 0, 0, 0.3159], ["S", "2h", "1/3", "2/3", 0.0521], ["S", "2h", "1/3", "2/3", 0.4481]]}}, "notes_on_the_results": {"notes": ["The states at the Fermi level are averaged over about 0.1 eV. Its bands overlap so little that this average may be what gives it most of them, so they and the Sommerfeld coefficient are only rough.", "Through its 6 S, W shares edges with 6 W. Through its 6 S, Mo1 shares edges with 6 Mo. Through its 6 Te, Mo2 shares edges with 6 Mo.", "The strongest bonds, judged by their lengths, form layers, and the shortest contact between those is Te–S at 3.81 Å.", "Another structure of this formula, one from the Materials Project in space group P3m1, lies 20 meV per atom above the crystal.", "No lower state came from starting with parallel spins.", "It has no gap, as the valence and conduction bands overlap, by at least 0.06 eV.", "With spin–orbit coupling it has no gap, as the valence and conduction bands touch. Without it there is none, as they overlap by at least 0.06 eV.", "Its bands, in r²SCAN+rVV10, touch or overlap only slightly, and that functional can close a real gap."]}, "run_times": {"relaxation_and_ground_state": ["The learned potential PET-MAD, first guess at the structure, which DFT may not use (12 atoms): 10 s on 4 vCPUs (Intel Xeon).", "Our DFT code, r²SCAN+rVV10 single point, 2 runs (12 atoms): 16 s (242 k-points, light settings) and 21 s (49 k-points, spin-polarised) on 4 vCPUs (AMD EPYC).", "Our DFT code, r²SCAN+rVV10 single point, 2 runs (12 atoms, 242 k-points, spin-polarised, light settings): 10 s each on 16 vCPUs (AMD EPYC).", "Our DFT code, r²SCAN+rVV10 relaxation, 3 runs (12 atoms): from 11 s (81 k-points, 6 steps) to 22 s (450 k-points, 4 steps) on 16 vCPUs (AMD EPYC), summing to 51 s.", "Our DFT code, r²SCAN+rVV10 single point with band energies, 2 runs (12 atoms, 288 k-points): 17 s (bands at 106 k-points) and 27 s (bands at 274 k-points) on 16 vCPUs (AMD EPYC).", "Our DFT code, r²SCAN+rVV10 single point with band energies (12 atoms, 288 k-points, bands at 18 k-points): 24 s on 4 vCPUs (AMD EPYC).", "Our DFT code, r²SCAN+rVV10 single point with density of states (12 atoms, 162 k-points, 1,296-point k-mesh for the density of states): 24 s on 16 vCPUs (AMD EPYC).", "Our DFT code, r²SCAN+rVV10+SOC single point with density of states (12 atoms, 162 k-points, 1,296-point k-mesh for the density of states): 2.4 min on 16 vCPUs (AMD EPYC).", "Our DFT code, r²SCAN+rVV10+SOC single point with band energies (12 atoms, 162 k-points, bands at 10 k-points): 20 s on 16 vCPUs (AMD EPYC).", "Together these used 85 vCPU-minutes."]}}